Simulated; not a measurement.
{"formula": "Mn3Sn2", "space_group": "Pnma", "property": "surface energy and work function", "of": {"face": "(0 0 1)", "termination": "Sn, with 2 Mn at 0.09 Å beneath it as cut"}, "method": {"name": "r²SCAN on a slab", "program": "dft", "known_error": "In our r²SCAN tests on four faces of Fe and Ni, work functions were 0.25 to 1.0 eV too low, and Fe's mean surface energy matched measurement; other magnets' are untested."}, "notes": ["The slab was started in the crystal's magnetic order, and no other was tried at the face.", "The surface stress is rough: in our test on one face of a metal, it went from 0.8 to 1.9 N/m with the mesh and the thickness.", "The moments are sizes, for each element's outermost atoms, however deep those lie. Each is within a sphere whose radius is about 0.4 of its atom's shortest bond, so a change in that bond at the face changes the value by that alone.", "The cut breaks 23.5 Mn–Sn (2.71 to 3.03 Å) and 9.4 Mn–Mn (2.88 Å) bonds per nm², for the two new faces together.", "The slab is bare and stoichiometric. A learned potential (PET-OMat) chose its cut and starting positions, from which r²SCAN relaxed it. A reconstruction may have been missed, and no other thickness was tried.", "The values leave out spin–orbit coupling.", "The remaining notes are on the crystal's structure and ground state.", "r²SCAN can give a metal moments that are too large, or that the real one lacks, and can choose the wrong order.", "r²SCAN's large moments on Mn made several metals' volumes over 5% too large in our tests."], "caution": "The crystal's structure or ground state is in some doubt; see the notes after the results.", "structure": {"cell": {"a": 7.609, "b": 5.597, "c": 8.669}, "sites": [["Mn", "4c", 0.0892, 0.25, 0.1209], ["Mn", "8d", 0.2339, 0.5074, 0.8691], ["Sn", "4c", 0.4019, 0.25, 0.6408], ["Sn", "4c", 0.4388, 0.25, 0.0954]], "relaxed_in": "r²SCAN", "starting_structure": "a calculated one from the Materials Project", "slab": {"atoms": 40, "thickness_A": 17.3, "surface_cell": {"a": 5.6, "b": 7.61, "gamma": 90.0}}}, "values": {"surface_energy_J_per_m2": 0.98, "work_function_eV": 4.25, "tensile_surface_stress_averaged_over_directions_N_per_m": 0.6, "outer_atoms_move_out_from_slab_middle_A": {"Sn": 0.15}, "moment_within_spheres_of_topmost_atoms_μB": {"Mn": 3.97}, "their_moment_within_spheres_in_the_crystal_μB": {"Mn": 3.72}}, "ground_state": {"method": "r²SCAN", "program": "dft", "energy_above_hull_meV_per_atom": 0, "magnetic_order": "ferromagnetic", "kind_of_order_is_decided_in_this_method": false}, "notes_on_the_results": {"notes": ["Another cut of this face gives 0.95 J/m².", "The remaining notes are on the crystal's structure and ground state.", "Learned potentials relaxed some other structures of this formula and put them higher, and DFT didn't calculate them, so one may still be lower.", "The magnetic order is undecided, since the lowest states are too close to rank with confidence."]}, "run_times": {"this_property": ["The learned potential PET-OMat, first guess at the structure, which DFT may not use (20 atoms): 9 s on 4 vCPUs (AMD EPYC).", "The learned potential PET-OMat, screening and relaxations of candidate slabs, 3 runs (at most 96 atoms): from 70 s (1 face) to 2.6 min (12 faces) on 16 vCPUs (AMD EPYC), summing to 5.0 min.", "r²SCAN relaxation in a fixed cell, 5 runs (40 atoms, spin-polarised, cell with vacuum): from 88 s to 3.4 min (both of those: 35 k-points, 5 steps) on 16 vCPUs (AMD EPYC), summing to 12 min.", "r²SCAN single point, 8 runs (spin-polarised): from 65 s (20 atoms, 630 k-points) to 4.0 min (40 atoms, 80 k-points, cell with vacuum) on 16 vCPUs (AMD EPYC), summing to 18 min.", "Together these used 9.4 vCPU-hours.", "These runs were for 5 cuts of its faces together."]}}